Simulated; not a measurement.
{"formula": "V9Cu", "space_group": "Cmmm", "property": "optical response and colour of a metal", "method": {"name": "r²SCAN", "program": "dft", "known_error": "In our tests on 21 metals, its reflectance near 633 nm missed the measured one by 4 percentage points in the median, but by 19 to 28 in copper, TiN and AuAl₂, and in an earlier test by 38 in VN."}, "notes": ["The spectrum is that of independent particles, without local fields or spin–orbit coupling. The free electrons' damping isn't calculated, but taken as 0.1 eV. The transitions between bands are smeared by 0.1 eV, and their lifetimes, which would smooth peaks and dips, are left out.", "A reflectance is a flat surface's at normal incidence, and the colour is that of its mirror reflection in daylight. They and ε are means over polarisations. The film is free-standing and has that mean ε, and the sunlight is AM1.5G. The sphere is far smaller than the wavelength, and a value for a range is a mean over photon energy. The dip is the lowest clear local minimum from 390 to 750 nm, and its place is only rough.", "The lowest plasmon is taken as the first energy at which ε₁ rises through zero with an ε₂ under 2, or under 5 if that zero is sharp. The strongest peak of energy loss can lie far higher. Over 8 eV ε₁ often grazes zero, so the plasmon can be many eV wide, and another zero could have counted. Its energy hasn't been tested against measurement."], "structure": {"cell": {"a": 3.037, "b": 3.97, "c": 21.676}, "sites": [["V", "2a", 0, 0, 0], ["V", "4k", 0, 0, 0.2034], ["V", "4k", 0, 0, 0.4025], ["V", "4l", 0, 0.5, 0.1012], ["V", "4l", 0, 0.5, 0.3044], ["Cu", "2c", 0.5, 0, 0.5]], "relaxed_in": "r²SCAN", "starting_structure": "a guess, made by putting other elements into another crystal's structure, and relaxing or resizing it with learned potentials"}, "values": {"unscreened_plasma_energy_of_free_electrons_eV": 5.83, "least_unscreened_plasma_energy_over_polarisations_eV": 3.87, "polarisation_of_plasmon_and_onset": "along a", "lowest_plasmon_eV": 10.75, "interband_onset_eV": null, "reflectance_percent": {"450 nm": 51, "550 nm": 53, "633 nm": 53, "650 nm": 54}, "permittivity_at_633_nm": {"ε1": 0.62, "ε2": 20}, "dip_in_reflectance": {"wavelength_nm": 440, "reflectance_percent": 50}, "interband_ε2": {"0.5 eV": 100, "0.75 eV": 39, "1 eV": 29, "1.25 eV": 23, "1.5 eV": 19, "2 eV": 20, "3 eV": 22, "5 eV": 8.2}, "colour_CIELAB": {"L*": 78, "a*": -1, "b*": 2, "C*": 2}, "sunlight_absorbed_by_an_opaque_piece_percent": 35, "daylight_through_a_10_nm_film_percent": 21, "width_of_hyperbolic_range_eV": 0.0, "absorption_of_a_small_sphere_in_water_um2_per_um3": {"400 to 700 nm": 12, "700 to 1350 nm": 5.1}, "mean_interband_ε2_from_800_to_2500_nm": 35}, "ground_state": {"method": "r²SCAN", "program": "dft", "energy_above_hull_meV_per_atom": 8, "magnetic_order": "none"}, "notes_on_the_results": {"notes": ["The free electrons' plasma energy is 5.83 eV (6.9 along a, 6.2 along b and 3.9 along c). The plasmon is given for light polarised along a, where the crystal conducts best. That polarisation's ε₁ first rises through zero at 1.94 eV, but with an ε₂ of 19 that is too damped to count as a plasmon. The lowest zero that is sharp, or has little loss, is the plasmon at 10.75 eV.", "Up to 8 eV, the mean ε₂ of the transitions between bands has local peaks of 29 at 3.4 eV and 5.1 at 7.0 eV. For light polarised along a, the ε₂ of the transitions between bands is already over 1 at 0.3 eV, the lowest energy that is looked at, so no onset is given. A clear window, in which it stays under 1 just above the plasmon, is looked for only where the plasmon lies under 5 eV.", "At 633 nm, by axis, ε is 0.26 + 19i along a, 2.7 + 23i along b and −1.1 + 18i along c.", "The absorption of a small sphere of it in water has no strong, clear peak between 0.5 and 5 eV, but rises to 36 μm² per μm³ by 5 eV. The sphere's plasmon needs ε₁ near −3.5 and a small ε₂.", "From 1.79 eV to 2.17 eV, ε₁ is negative for one polarisation and positive for another, and that is the widest of several such stretches. But to count as hyperbolic it has to be larger in size than ε₂ in both, and no such range is 0.05 eV wide. Within that stretch it comes nearest at 1.90 eV, where ε is −0.75 + 19i along a, 2.0 + 22i along b and −1.6 + 18i along c."]}, "run_times": {"this_property": ["r²SCAN single point with independent-particle optics (10 atoms, 450 k-points, 87 empty bands): 43 min on 4 vCPUs (AMD EPYC)."]}}